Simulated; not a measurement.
{"formula": "AgPd2Te6", "space_group": "C2/m", "property": "plasma frequency and Fermi velocity", "method": {"name": "r²SCAN+rVV10", "program": "The DFT code and BoltzTraP2 26.3.1", "known_error": "In our tests on 28 metals, its plasma frequencies missed the measured ones by 13% in the median and were mostly too high, most of all in the magnets Fe and FeSn, at 1.7 and 2.6 times the measured."}, "notes": ["BoltzTraP2 interpolated the bands from 2017 irreducible k-points. The sums over the Fermi surface are at 300 K, without spin–orbit coupling. The plasma frequency is Drude's, unscreened. All electrons are taken to have one mean free path λ, which isn't calculated. Correlations that make electrons heavier are left out."], "values": {"plasma_frequency_eV": 3.41, "rms_fermi_velocity_1e5_m_per_s": 5.26, "resistivity_times_mean_free_path_1e-16_ohm_m2": 24.3, "lowest_plasma_frequency_eV": 1.9, "highest_plasma_frequency_eV": 4.53, "resistivity_times_mean_free_path_along_best_axis_1e-16_ohm_m2": 15.5, "resistivity_times_mean_free_path_along_worst_axis_1e-16_ohm_m2": 59.0}, "structure": {"cell": {"a": 11.33, "b": 4.198, "c": 11.783, "beta": 116.96}, "sites": [["Ag", "2a", 0, 0, 0], ["Pd", "4i", 0.3303, 0, 0.663], ["Te", "4i", 0.1067, 0, 0.4465], ["Te", "4i", 0.24, 0, 0.2297], ["Te", "4i", 0.4338, 0, 0.1311]], "relaxed_in": "r²SCAN+rVV10", "starting_structure": "a calculated one from the Alexandria database"}, "ground_state": {"method": "r²SCAN+rVV10", "program": "dft", "energy_above_hull_meV_per_atom": 82, "magnetic_order": "none"}, "notes_on_the_results": {"notes": ["The plasma frequency is 4.53 eV at 3° from [10−1], 3.28 along b and 1.90 along [101], with a root mean square of 3.41. On their own k-mesh, these sums have 0.45 states per eV and atom at the Fermi level.", "The resistivity times λ is 15.5 × 10⁻¹⁶ Ω m² at 2° from [10−1], 23.8 along b and 59.0 along [101], with a harmonic mean of 24.3."]}, "run_times": {"this_property": ["r²SCAN+rVV10 single point with band energies, 8 runs (9 atoms, 200 k-points): from 13 s (bands at 96 k-points) to 38 s (bands at 1,008 k-points) on 16 vCPUs (AMD EPYC), summing to 3.4 min.", "BoltzTraP2, band interpolation and Boltzmann transport, 4 runs (9 atoms, 6 bands): from 4 s (96 irreducible k-points) to 19 s (2,017 irreducible k-points) on 4 vCPUs (AMD EPYC), summing to 33 s.", "Together these used 57 vCPU-minutes."]}}